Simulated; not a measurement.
{"formula": "LuOAt", "space_group": "P4/nmm", "property": "refractive index and optical absorption", "method": {"name": "r²SCAN with spin–orbit coupling, by independent particles, with the shift that would give HSE06's gap without the coupling, and without excitons, local fields or phonons", "program": "dft", "known_error": "In our tests it missed 15 measured gaps of compounds of Tl, Pb or Bi by 0.4 eV on average, mostly too low, and eight refractive indices were 4% too high."}, "notes": ["Each transition is smeared by 0.1 eV, which limits how well an onset is placed.", "Local fields would lower the index and the absorption most for light polarised perpendicular to its layers. In our tests on four layered semiconductors, that index less the one within the layers was 0.2 to 0.6 too high, so a large birefringence may be half the real one, and a small one many times too small or of the wrong sign.", "r²SCAN puts lutetium's filled 4f level too high, so it may form the valence top here or mix into it, where a real crystal's doesn't.", "The remaining notes are on the crystal's structure and ground state.", "Nearly all the compounds of At from which the hull is built are copies of like elements' compounds, so a missing competing phase is likelier than usual.", "Spin–orbit coupling, left out unless a result names it, is strong in At. In our r²SCAN tests it raised four astatides' formation energies by 0.2 eV per At atom, lowered KAtF₄'s by as much, and narrowed the astatides' gaps by up to 0.9 eV.", "The gap in r²SCAN+rVV10 is typically 20 to 30% too narrow, by our tests.", "With spin–orbit coupling a gap in r²SCAN+rVV10 is usually too narrow, so it needn't be nearer the real one than the gap without."], "structure": {"origin_choice": 2, "cell": {"a": 3.887, "c": 9.427}, "sites": [["Lu", "2c", 0.25, 0.25, 0.1103], ["O", "2a", 0.75, 0.25, 0], ["At", "2c", 0.25, 0.25, 0.6788]], "relaxed_in": "r²SCAN+rVV10", "starting_structure": "a guess, made by putting other elements into another crystal's structure, with its cell estimated from like compounds, by learned potentials and a fit to DFT's volumes"}, "values": {"refractive_index_at_long_wavelengths": 2.36, "electronic_permittivity": 5.55, "refractive_index_at_589_nm": 2.49, "refractive_index_at_589_nm_by_polarisation": {"across c": 2.57, "along c": 2.3}, "birefringence_at_long_wavelengths": 0.201, "birefringence_at_589_nm": 0.268, "abbe_number": 12, "onset_of_direct_absorption_at_1_per_μm_eV": 2.84, "onset_above_band_gap_eV": 0.12, "onset_of_direct_absorption_at_10_per_μm_eV": 3.87, "direct_absorption_at_589_nm_per_μm": 0, "efficiency_of_an_ideal_solar_cell_0.5_μm_thick_by_direct_absorption_percent": 6.3}, "ground_state": {"method": "r²SCAN+rVV10", "program": "dft", "energy_above_hull_meV_per_atom": 0, "magnetic_order": "none"}, "notes_on_the_results": {"notes": ["Every transition is moved up by 0.33 eV, which without the coupling would make the least direct gap 3.68 eV, as in HSE06. The coupling narrows r²SCAN's least direct gap by 0.90 eV, to 2.46 eV, which the shift makes 2.78 eV. It narrows r²SCAN's band gap by 0.64 eV, and the same change turns the 3.36 eV in HSE06 into 2.72 eV.", "Some polarisation reaches 1 per μm at 2.81 eV, and at 3.48 eV all of them do, a spread of 0.67 eV. By axis, it is first reached at 2.81 eV across c and 3.48 eV along c.", "Up to 10 eV, the mean ε₂, smoothed by 0.1 eV, has peaks of 6.9 at 4.7 eV, 8.8 at 6.0 eV, 7.5 at 7.1 eV and 5.2 at 9.5 eV.", "Sunlight (AM1.5G) offers 3.8 mA/cm² above the band gap of 2.72 eV, of which a film 500 nm thick on a mirror, with no reflection at its front, absorbs 2.8 by direct transitions. With only the radiative loss of a perfect absorber with that gap, a film's efficiency would be 6.3%.", "Without the coupling, by the same functional and shift, absorption would reach 1 per μm at 3.70 eV, which is 0.34 eV above its band gap of 3.36 eV; the spread between polarisations would be 0.73 eV; the index at 589 nm would be 2.41; the Abbe number would be 18.2; a film's efficiency would be 0.5%."]}, "run_times": {"this_property": ["r²SCAN single point, 2 runs (6 atoms): 10 s (72 k-points) and 21 s (256 k-points) on 4 vCPUs (Intel Xeon).", "r²SCAN single point with band energies, 4 runs (6 atoms, 72 k-points): from 11 s (bands at 12 k-points) to 19 s (bands at 63 k-points) on 4 vCPUs (Intel Xeon), summing to 57 s.", "HSE06 single point with band energies (6 atoms, 72 k-points, bands at 5 k-points): 56 s on 16 vCPUs (Intel Xeon).", "r²SCAN+SOC single point with band energies (6 atoms, 72 k-points, with a search for the band edges over many further k-points): 2.4 min on 16 vCPUs (Intel Xeon).", "r²SCAN+SOC single point with independent-particle optics (6 atoms, 147 k-points, 18,375-point k-mesh for the optics, 74 empty bands): 57 min on 32 vCPUs (Intel Xeon).", "r²SCAN single point with independent-particle optics (6 atoms, 147 k-points, 18,375-point k-mesh for the optics, 37 empty bands): 6.2 min on 16 vCPUs (Intel Xeon).", "r²SCAN single point with independent-particle optics (6 atoms, 100 k-points, 37 empty bands, k·p interpolation between the k-points): 2.9 min on 4 vCPUs (Intel Xeon).", "Together these used 33 vCPU-hours."]}}